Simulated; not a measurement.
{"formula": "SrZrSe3", "space_group": "Pnma", "property": "infrared spectrum", "method": {"name": "r²SCAN+rVV10, from the harmonic vibrations at Γ and the Born charges, with the response to a field in r²SCAN", "program": "dft", "known_error": "In our tests of r²SCAN on 200 measured infrared and Raman lines of 41 crystals, half of the frequencies were within 1.6% and nine in ten within 7%, soft ones worst, but no intensity was compared with a measurement."}, "notes": ["By symmetry, the optical modes are 10Ag + 5B1g + 10B2g + 5B3g, seen in Raman spectra alone; 9B1u + 4B2u + 9B3u, seen in infrared spectra alone; and 5Au, seen in neither.", "Only a few kinds of bond are examined in naming a mode's motion, so it may also stretch others.", "The lines are at their harmonic, transverse frequencies. Stability away from Γ wasn't calculated. Intensities are areas, averaged over directions and for a mole of the formula as it's written. A relative one has the largest as 100, and is null where symmetry forbids the line. Brackets give the direction of the field that is absorbed. Only the main shares of the kinetic energy are given."], "caution": "The crystal's structure or ground state is in some doubt; see the notes after the results.", "values": {"infrared_active_lines": 22, "strongest_line_cm-1": 120, "its_intensity_km_per_mol": 862, "total_intensity_km_per_mol": 2118, "highest_polar_longitudinal_frequency_cm-1": 276, "lines": [{"frequency_cm-1": 41, "symmetry": "Au", "relative_intensity": null, "raman_active": false, "kinetic_energy": "Zr 48%, Se 47%"}, {"frequency_cm-1": 42, "symmetry": "Ag", "relative_intensity": null, "raman_active": true, "kinetic_energy": "Se 48%, Sr 45%"}, {"frequency_cm-1": 43, "symmetry": "B1u (∥ c)", "relative_intensity": 0, "raman_active": false, "kinetic_energy": "Se 65%, Zr 30%"}, {"frequency_cm-1": 54, "symmetry": "B2g", "relative_intensity": null, "raman_active": true, "kinetic_energy": "Se 51%, Zr 29%, Sr 19%"}, {"frequency_cm-1": 58, "symmetry": "Ag", "relative_intensity": null, "raman_active": true, "kinetic_energy": "Se 42%, Sr 40%, Zr 18%"}, {"frequency_cm-1": 60, "symmetry": "B1g", "relative_intensity": null, "raman_active": true, "kinetic_energy": "Se 41%, Zr 31%, Sr 28%"}, {"frequency_cm-1": 61, "symmetry": "B3u (∥ a)", "relative_intensity": 3, "raman_active": false, "kinetic_energy": "Se 53%, Sr 35%"}, {"frequency_cm-1": 63, "symmetry": "B3g", "relative_intensity": null, "raman_active": true, "kinetic_energy": "Zr 74%, Se 24%"}, {"frequency_cm-1": 65, "symmetry": "B1g", "relative_intensity": null, "raman_active": true, "kinetic_energy": "Zr 43%, Sr 32%, Se 25%"}, {"frequency_cm-1": 70, "symmetry": "B2u (∥ b)", "relative_intensity": 12, "raman_active": false, "kinetic_energy": "Zr 42%, Sr 32%, Se 25%"}, {"frequency_cm-1": 79, "symmetry": "B3u (∥ a)", "relative_intensity": 3, "raman_active": false, "kinetic_energy": "Se 57%, Zr 28%, Sr 15%"}, {"frequency_cm-1": 85, "symmetry": "B3u (∥ a)", "relative_intensity": 0, "raman_active": false, "kinetic_energy": "Sr 54%, Se 40%"}, {"frequency_cm-1": 86, "symmetry": "B2g", "relative_intensity": null, "raman_active": true, "kinetic_energy": "Sr 41%, Se 38%, Zr 20%"}, {"frequency_cm-1": 87, "symmetry": "B1u (∥ c)", "relative_intensity": 0, "raman_active": false, "kinetic_energy": "Se 58%, Sr 30%"}, {"frequency_cm-1": 87, "symmetry": "Au", "relative_intensity": null, "raman_active": false, "kinetic_energy": "Sr 76%"}, {"frequency_cm-1": 91, "symmetry": "B3g", "relative_intensity": null, "raman_active": true, "kinetic_energy": "Sr 94%"}, {"frequency_cm-1": 95, "symmetry": "Ag", "relative_intensity": null, "raman_active": true, "kinetic_energy": "Se 57%, Zr 25%, Sr 19%"}, {"frequency_cm-1": 100, "symmetry": "Ag", "relative_intensity": null, "raman_active": true, "kinetic_energy": "Se 42%, Sr 39%, Zr 19%"}, {"frequency_cm-1": 102, "symmetry": "B1u (∥ c)", "relative_intensity": 10, "raman_active": false, "kinetic_energy": "Sr 68%, Se 31%"}, {"frequency_cm-1": 103, "symmetry": "B2g", "relative_intensity": null, "raman_active": true, "kinetic_energy": "Sr 56%, Se 41%"}, {"frequency_cm-1": 104, "symmetry": "Au", "relative_intensity": null, "raman_active": false, "kinetic_energy": "Se 88%"}, {"frequency_cm-1": 106, "symmetry": "B3g", "relative_intensity": null, "raman_active": true, "kinetic_energy": "Se 97%"}, {"frequency_cm-1": 115, "symmetry": "B2g", "relative_intensity": null, "raman_active": true, "kinetic_energy": "Se 88%"}, {"frequency_cm-1": 115, "symmetry": "B1u (∥ c)", "relative_intensity": 9, "raman_active": false, "kinetic_energy": "Sr 59%, Se 39%"}, {"frequency_cm-1": 120, "symmetry": "B2u (∥ b)", "relative_intensity": 100, "raman_active": false, "kinetic_energy": "Se 45%, Sr 29%, Zr 26%", "motion": "stretches Zr–Se"}, {"frequency_cm-1": 122, "symmetry": "Au", "relative_intensity": null, "raman_active": false, "kinetic_energy": "Se 59%, Zr 34%", "motion": "stretches Zr–Se"}, {"frequency_cm-1": 122, "symmetry": "Ag", "relative_intensity": null, "raman_active": true, "kinetic_energy": "Se 73%"}, {"frequency_cm-1": 122, "symmetry": "B1g", "relative_intensity": null, "raman_active": true, "kinetic_energy": "Se 58%, Sr 32%"}, {"frequency_cm-1": 123, "symmetry": "B2g", "relative_intensity": null, "raman_active": true, "kinetic_energy": "Sr 44%, Se 34%, Zr 22%"}, {"frequency_cm-1": 123, "symmetry": "B2u (∥ b)", "relative_intensity": 11, "raman_active": false, "kinetic_energy": "Se 79%"}, {"frequency_cm-1": 123, "symmetry": "B3u (∥ a)", "relative_intensity": 1, "raman_active": false, "kinetic_energy": "Se 61%, Sr 31%"}, {"frequency_cm-1": 125, "symmetry": "B3u (∥ a)", "relative_intensity": 16, "raman_active": false, "kinetic_energy": "Se 62%, Sr 38%"}, {"frequency_cm-1": 131, "symmetry": "B2g", "relative_intensity": null, "raman_active": true, "kinetic_energy": "Se 73%, Sr 26%"}, {"frequency_cm-1": 131, "symmetry": "B1u (∥ c)", "relative_intensity": 0, "raman_active": false, "kinetic_energy": "Se 83%"}, {"frequency_cm-1": 132, "symmetry": "Ag", "relative_intensity": null, "raman_active": true, "kinetic_energy": "Se 62%, Sr 37%"}, {"frequency_cm-1": 140, "symmetry": "B3g", "relative_intensity": null, "raman_active": true, "kinetic_energy": "Se 76%, Zr 22%", "motion": "stretches Zr–Se"}, {"frequency_cm-1": 141, "symmetry": "B1g", "relative_intensity": null, "raman_active": true, "kinetic_energy": "Se 78%, Zr 16%", "motion": "stretches Zr–Se"}, {"frequency_cm-1": 149, "symmetry": "B2u (∥ b)", "relative_intensity": 0, "raman_active": false, "kinetic_energy": "Se 94%", "motion": "stretches Zr–Se"}, {"frequency_cm-1": 149, "symmetry": "Au", "relative_intensity": null, "raman_active": false, "kinetic_energy": "Se 96%", "motion": "stretches Zr–Se"}, {"frequency_cm-1": 153, "symmetry": "B1g", "relative_intensity": null, "raman_active": true, "kinetic_energy": "Se 98%", "motion": "stretches Zr–Se"}, {"frequency_cm-1": 153, "symmetry": "B3g", "relative_intensity": null, "raman_active": true, "kinetic_energy": "Se 99%", "motion": "stretches Zr–Se"}, {"frequency_cm-1": 163, "symmetry": "B3u (∥ a)", "relative_intensity": 2, "raman_active": false, "kinetic_energy": "Se 95%", "motion": "stretches Zr–Se"}, {"frequency_cm-1": 173, "symmetry": "B1u (∥ c)", "relative_intensity": 0, "raman_active": false, "kinetic_energy": "Se 94%", "motion": "stretches Zr–Se"}, {"frequency_cm-1": 175, "symmetry": "Ag", "relative_intensity": null, "raman_active": true, "kinetic_energy": "Se 95%", "motion": "stretches Zr–Se"}, {"frequency_cm-1": 175, "symmetry": "B2g", "relative_intensity": null, "raman_active": true, "kinetic_energy": "Se 94%", "motion": "stretches Zr–Se"}, {"frequency_cm-1": 195, "symmetry": "Ag", "relative_intensity": null, "raman_active": true, "kinetic_energy": "Se 93%", "motion": "stretches Zr–Se"}, {"frequency_cm-1": 196, "symmetry": "B2g", "relative_intensity": null, "raman_active": true, "kinetic_energy": "Se 93%"}, {"frequency_cm-1": 199, "symmetry": "B1u (∥ c)", "relative_intensity": 3, "raman_active": false, "kinetic_energy": "Se 93%", "motion": "stretches Zr–Se"}, {"frequency_cm-1": 199, "symmetry": "B3u (∥ a)", "relative_intensity": 27, "raman_active": false, "kinetic_energy": "Se 56%, Zr 44%", "motion": "stretches Zr–Se"}, {"frequency_cm-1": 201, "symmetry": "B3u (∥ a)", "relative_intensity": 5, "raman_active": false, "kinetic_energy": "Se 81%, Zr 17%", "motion": "stretches Zr–Se"}, {"frequency_cm-1": 216, "symmetry": "B1u (∥ c)", "relative_intensity": 2, "raman_active": false, "kinetic_energy": "Zr 50%, Se 46%", "motion": "stretches Zr–Se"}, {"frequency_cm-1": 219, "symmetry": "Ag", "relative_intensity": null, "raman_active": true, "kinetic_energy": "Zr 59%, Se 38%", "motion": "stretches Zr–Se"}, {"frequency_cm-1": 221, "symmetry": "B2g", "relative_intensity": null, "raman_active": true, "kinetic_energy": "Zr 58%, Se 38%", "motion": "stretches Zr–Se"}, {"frequency_cm-1": 233, "symmetry": "Ag", "relative_intensity": null, "raman_active": true, "kinetic_energy": "Se 51%, Zr 49%", "motion": "stretches Zr–Se"}, {"frequency_cm-1": 235, "symmetry": "B1u (∥ c)", "relative_intensity": 38, "raman_active": false, "kinetic_energy": "Zr 66%, Se 34%", "motion": "stretches Zr–Se"}, {"frequency_cm-1": 255, "symmetry": "B2g", "relative_intensity": null, "raman_active": true, "kinetic_energy": "Se 50%, Zr 47%", "motion": "stretches Zr–Se"}, {"frequency_cm-1": 271, "symmetry": "B3u (∥ a)", "relative_intensity": 0, "raman_active": false, "kinetic_energy": "Zr 60%, Se 39%", "motion": "stretches Zr–Se"}]}, "structure": {"cell": {"a": 8.955, "b": 3.968, "c": 14.495}, "sites": [["Sr", "4c", 0.0619, 0.25, 0.1782], ["Zr", "4c", 0.3293, 0.25, 0.9429], ["Se", "4c", 0.2082, 0.25, 0.7813], ["Se", "4c", 0.3398, 0.25, 0.5139], ["Se", "4c", 0.4815, 0.25, 0.108]], "relaxed_in": "r²SCAN+rVV10", "starting_structure": "a calculated one from the Materials Project"}, "ground_state": {"method": "r²SCAN+rVV10", "program": "dft", "energy_above_hull_meV_per_atom": 0, "magnetic_order": "none"}, "notes_on_the_results": {"notes": ["The Born charges, as means over directions and each element's atoms, are 2.75 for Sr, 5.24 for Zr and −2.66 for Se. A line's dipole needn't follow from the mean Born charges, since their principal values run from 2.19 to 3.15 for Sr, from 3.20 to 7.44 for Zr and from −4.30 to −1.33 for Se.", "The remaining notes are on the crystal's structure and ground state.", "In r²SCAN+rVV10, a gap as narrow as this crystal's is often half the real one, or less."]}, "run_times": {"this_property": ["r²SCAN+rVV10 finite-difference Γ-point phonons with their ground state (20 atoms, 84 k-points): 4.8 min on 16 vCPUs (AMD EPYC).", "r²SCAN DFPT permittivity and Born charges with their ground state (20 atoms, 84 k-points, further k-points of its own for the field's response): 17 min on 4 vCPUs (Intel Xeon Platinum 8488C).", "Together these used 2.4 vCPU-hours."]}}